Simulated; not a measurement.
{"material": "amorphous SiO₂/largely crystalline HfO₂ with an oxide layer of In, at 3.6×10¹⁴ cations/cm²", "family": "thinner and thicker dipole layers between amorphous silica and largely crystalline hafnia", "design": {"dopant": "In", "codopant": null, "share": 50, "cations": 4}, "added_cations_1e14_per_cm2": {"In": 3.63}, "method": "Learned potentials made this structure. NEP89 quenched the two films, and PET-MAD relaxed them, and then, with every mass set to 25 u, melted the middle of the stack at 5000 K, held it at 3200 K for 4.5 ps, cooled it to 1400 K in 9 ps and then to 100 K, and relaxed it. r²SCAN at 500 eV (PAW, Γ point, dipole correction) then relaxed it for up to 12 steps, towards 0.12 eV/Å. Atoms tagged 0 stayed where the potentials put them, and those tagged 2 moved as one body. The undoped stacks' and crystalline oxides' values were calculated beforehand in the DFT code, with the same PAW files. A threshold shift is the vacuum step of a blank, which is the same stack with a layer of HfO₂, less this stack's. The blank's layer has as many cations as this one. What HSE06 adds to the blank is taken from a blank with eight. No cell was tested for whether bonds still join the silica to the hafnia.", "check_against_measurements": "At this dose the method failed its check. With La, Al and Y, mean shifts from the blank were 0.165 V off, where predicting no shift gives 0.166, though the three came out in the measured order. From the stack with no layer, which wasn't the check's zero, they were 0.05 V off. The measured values were interpolated or scaled from other doses, and the other elements and quantities are unchecked at this one. No measured shift was compared for In.", "limits": "There is no silicon channel, gate metal or fixed charge, and the layer was put at the interface by hand. The potentials have no explicit long-range electrostatics. PET-MAD's energies favour large dipoles more than r²SCAN's do, so it probably exaggerates differences between layers. The slab's free faces can set its gap. The melt's height is fixed by an assumed volume for each oxide, which the added thickness mostly repeats.", "note": "This is one small glass. Its step scatters from glass to glass by 0.6 to 1.2 V, depending on the layer, so only the mean of many is a prediction. A state's shares are as the DFT code divides it among the atoms, and another division would give other shares.", "zero_of_the_shifts": "The blank only adds HfO₂ to HfO₂, which should shift nothing, yet its vacuum step lies 0.21 ± 0.05 V from that of the stack with no layer, for an unknown cause. So the zero of these shifts is unsure by about that much, and those from the blank were mostly more negative than the measured ones. This layer's mean shift is negative from the blank and positive from the stack with no layer, so the calculation doesn't show which way it moves a threshold.", "threshold_shift_of_all_cells_V": {"mean": -0.152, "standard_error": 0.062, "cells": 127, "mean_from_the_stack_with_no_layer": 0.06}, "r2SCAN": {"vacuum_step_hafnia_less_silica_eV": -1.038, "slab_gap_eV": 3.403, "highest_filled_state_shares": {"O": 0.96, "Si": 0.01, "Hf": 0.03, "In": 0.01}, "lowest_empty_state_shares": {"O": 0.5, "Si": 0.01, "Hf": 0.2, "In": 0.29}, "threshold_shift_V": 0.119, "largest_force_left_eV_per_angstrom": 0.483, "dopants": {"In": {"effective_coordination_number": 4.32, "oxygen_bond_angstrom": 2.097, "share_of_its_oxygens_on_Si": 0.58, "share_of_its_oxygens_on_Hf": 0.68}}, "Si_O_Si_bridges": 42, "oxygens_on_one_Si": 13, "O_O_bonds": 0}, "structure_from_the_learned_potentials": {"cell_angstrom": [10.5, 10.5, 28.0], "elements": "O Si O Si O O O O O O Si O Si O O O O Si O Si O O O Si O O Si O O O O Si Si Si O O Si O Si O O O O O O O Si Si Si O Si O Si Si O Si O O O O Si O Si Si O O O O O O Si O O Hf O O Hf Hf Hf Hf O Hf O O Hf O Hf Hf Hf Hf O Hf O O O Hf O O Hf Hf O O O O O O O O O O O Hf Hf O O O O O Hf O Hf Hf O Hf Hf O O O Hf O O O O O O O Hf O O O O O O O In O O In O O In In O O", "tags": "0111001110100100101001000110011000001110001100011101000001111011111110112112122221121222211112211221122221221212112122212112111222211211111212111111111111", "positions_angstrom": [[3.092, 1.121, 7.738], [1.824, 6.519, 11.267], [5.199, 6.002, 10.11], [6.005, 9.125, 11.009], [2.183, 6.984, 5.947], [3.866, 6.94, 7.987], [3.38, 5.816, 14.955], [0.276, 6.377, 10.746], [2.77, 10.304, 12.363], [9.058, 6.115, 8.656], [2.859, 9.507, 10.951], [5.565, 9.463, 7.58], [1.804, 0.98, 8.703], [0.439, 4.366, 9.128], [3.583, 2.873, 5.924], [0.832, 9.074, 6.585], [1.803, 2.248, 9.695], [8.568, 6.41, 7.146], [2.091, 10.19, 9.687], [7.041, 9.083, 8.141], [3.903, 4.361, 8.221], [1.896, 5.904, 12.793], [1.005, 6.893, 8.258], [4.42, 4.039, 6.707], [9.868, 6.897, 6.256], [6.123, 5.143, 12.402], [7.158, 1.193, 11.967], [9.535, 0.22, 5.577], [8.294, 2.97, 8.207], [10.443, 2.976, 16.988], [4.435, 9.229, 10.595], [8.001, 0.454, 6.11], [0.483, 0.132, 6.312], [3.167, 1.306, 6.133], [6.786, 10.088, 5.372], [8.024, 4.979, 6.523], [0.627, 3.193, 10.26], [6.449, 7.723, 11.683], [6.424, 4.762, 16.927], [7.524, 7.674, 7.388], [7.779, 2.079, 5.931], [0.487, 0.898, 7.759], [6.988, 9.143, 9.726], [1.731, 8.513, 14.822], [7.997, 10.326, 7.639], [5.934, 3.531, 6.913], [3.774, 6.914, 6.343], [8.302, 2.679, 9.787], [2.482, 4.878, 13.988], [2.11, 8.097, 11.271], [7.532, 3.424, 6.855], [4.233, 6.982, 12.556], [3.947, 5.738, 9.094], [5.308, 9.598, 5.983], [4.627, 8.132, 5.631], [0.841, 7.464, 6.734], [4.285, 0.281, 5.565], [7.387, 1.466, 10.376], [6.298, 10.342, 12.051], [0.299, 1.433, 14.447], [9.267, 0.826, 14.257], [4.343, 5.45, 5.879], [0.07, 5.931, 9.194], [5.465, 6.442, 11.675], [9.789, 2.275, 10.195], [7.777, 3.989, 10.637], [0.827, 3.686, 11.757], [2.72, 5.731, 10.173], [8.51, 1.141, 12.829], [1.712, 0.873, 5.5], [7.247, 4.006, 12.175], [6.344, 2.585, 12.468], [3.692, 3.077, 20.621], [6.46, 8.178, 16.682], [4.986, 1.263, 18.139], [8.893, 8.323, 22.576], [9.449, 7.882, 14.775], [10.19, 3.072, 22.204], [2.278, 8.325, 21.103], [4.942, 3.073, 22.206], [6.413, 10.073, 20.814], [6.778, 1.396, 16.779], [2.43, 10.13, 17.056], [8.942, 6.572, 20.618], [8.981, 10.028, 18.499], [8.892, 1.325, 22.576], [10.19, 6.572, 22.204], [10.191, 10.072, 22.205], [7.527, 1.323, 21.1], [1.291, 4.633, 17.054], [2.569, 4.682, 18.905], [3.828, 2.981, 18.488], [7.383, 3.403, 17.139], [8.942, 10.072, 20.618], [3.644, 8.326, 22.579], [3.526, 7.634, 14.319], [5.432, 1.69, 15.448], [3.643, 4.829, 22.58], [2.277, 4.826, 21.104], [1.134, 8.402, 17.347], [7.145, 6.244, 17.191], [0.834, 4.823, 22.626], [3.643, 1.326, 22.578], [8.893, 4.824, 22.577], [1.165, 6.575, 20.815], [7.579, 8.036, 15.077], [8.943, 3.073, 20.618], [6.086, 8.322, 22.624], [7.798, 1.395, 18.82], [6.415, 3.072, 20.815], [1.12, 4.582, 14.872], [4.941, 10.072, 22.205], [1.054, 1.289, 17.388], [10.308, 5.015, 18.355], [6.086, 1.322, 22.627], [9.972, 7.183, 16.601], [1.164, 3.073, 20.817], [1.164, 10.075, 20.816], [7.528, 4.823, 21.1], [10.271, 1.275, 18.866], [2.277, 1.324, 21.104], [8.955, 6.6, 18.484], [4.905, 8.317, 18.148], [7.527, 8.323, 21.101], [3.82, 10.034, 18.497], [7.933, 4.835, 19.102], [2.505, 1.342, 18.99], [3.692, 10.074, 20.62], [4.941, 6.572, 22.204], [6.413, 6.572, 20.813], [3.693, 6.576, 20.62], [5.089, 4.64, 17.944], [10.269, 8.323, 18.824], [0.835, 8.323, 22.628], [3.314, 3.621, 13.488], [2.525, 2.952, 16.965], [9.043, 3.158, 18.512], [7.28, 9.954, 17.142], [8.371, 3.965, 13.275], [0.835, 1.322, 22.628], [9.688, 6.595, 13.448], [6.086, 4.822, 22.626], [10.366, 10.093, 16.932], [2.461, 8.429, 18.995], [1.347, 10.296, 13.78], [7.751, 8.268, 18.916], [4.875, 8.336, 15.466], [5.125, 3.278, 14.283], [9.73, 9.738, 13.991], [2.087, 6.572, 17.124], [10.238, 4.697, 13.147], [3.725, 6.546, 18.48], [8.316, 1.227, 15.469], [5.946, 4.756, 15.409]]}, "structure_after_r2SCAN": {"cell_angstrom": [10.5, 10.5, 28.0], "elements": "O Si O Si O O O O O O Si O Si O O O O Si O Si O O O Si O O Si O O O O Si Si Si O O Si O Si O O O O O O O Si Si Si O Si O Si Si O Si O O O O Si O Si Si O O O O O O Si O O Hf O O Hf Hf Hf Hf O Hf O O Hf O Hf Hf Hf Hf O Hf O O O Hf O O Hf Hf O O O O O O O O O O O Hf Hf O O O O O Hf O Hf Hf O Hf Hf O O O Hf O O O O O O O Hf O O O O O O O In O O In O O In In O O", "tags": "0111001110100100101001000110011000001110001100011101000001111011111110112112122221121222211112211221122221221212112122212112111222211211111212111111111111", "positions_angstrom": [[3.092, 1.121, 7.738], [1.819, 6.562, 11.208], [5.196, 6.011, 10.072], [5.995, 9.046, 11.006], [2.183, 6.984, 5.947], [3.866, 6.94, 7.987], [3.065, 4.774, 14.521], [0.269, 6.394, 10.699], [2.728, 10.429, 12.225], [9.058, 6.115, 8.656], [2.867, 9.532, 10.898], [5.565, 9.463, 7.58], [1.804, 0.98, 8.703], [0.464, 4.367, 9.121], [3.583, 2.873, 5.924], [0.832, 9.074, 6.585], [1.836, 2.236, 9.713], [8.568, 6.41, 7.146], [2.086, 10.15, 9.609], [7.041, 9.083, 8.141], [3.903, 4.361, 8.221], [1.786, 5.826, 12.672], [1.005, 6.893, 8.258], [4.42, 4.039, 6.707], [9.868, 6.897, 6.256], [5.991, 5.009, 12.272], [7.2, 1.129, 11.849], [9.535, 0.22, 5.577], [8.294, 2.97, 8.207], [10.31, 2.763, 16.467], [4.436, 9.212, 10.574], [8.001, 0.454, 6.11], [0.483, 0.132, 6.312], [3.167, 1.306, 6.133], [6.786, 10.088, 5.372], [8.024, 4.979, 6.523], [0.674, 3.195, 10.239], [6.318, 7.652, 11.743], [6.303, 4.446, 16.371], [7.524, 7.674, 7.388], [7.779, 2.079, 5.931], [0.487, 0.898, 7.759], [6.987, 9.025, 9.726], [1.511, 8.056, 14.517], [7.997, 10.326, 7.639], [5.934, 3.531, 6.913], [3.774, 6.914, 6.343], [8.324, 2.657, 9.777], [2.031, 4.22, 13.287], [2.091, 8.134, 11.257], [7.532, 3.424, 6.855], [4.075, 6.74, 12.539], [3.947, 5.738, 9.094], [5.308, 9.598, 5.983], [4.627, 8.132, 5.631], [0.841, 7.464, 6.734], [4.285, 0.281, 5.565], [7.425, 1.396, 10.255], [6.405, 10.253, 12.012], [0.396, 1.087, 14.464], [9.335, 0.629, 13.994], [4.343, 5.45, 5.879], [0.069, 5.93, 9.166], [5.361, 6.358, 11.675], [9.828, 2.308, 10.202], [7.82, 3.93, 10.684], [0.815, 3.764, 11.755], [2.697, 5.738, 10.132], [8.616, 1.19, 12.623], [1.712, 0.873, 5.5], [7.122, 3.892, 12.175], [6.295, 2.446, 12.329], [3.54, 2.79, 20.021], [6.358, 7.827, 16.394], [4.82, 1.036, 17.587], [8.741, 8.037, 21.976], [9.334, 7.855, 14.428], [10.038, 2.786, 21.604], [2.126, 8.038, 20.503], [4.79, 2.786, 21.605], [6.261, 9.786, 20.213], [6.575, 1.115, 16.271], [2.296, 9.876, 16.375], [8.79, 6.285, 20.018], [8.809, 9.741, 17.887], [8.74, 1.039, 21.975], [10.038, 6.285, 21.603], [10.039, 9.785, 21.604], [7.375, 1.036, 20.5], [1.158, 4.345, 16.433], [2.445, 4.436, 18.274], [3.64, 2.717, 17.917], [7.246, 3.088, 16.584], [8.79, 9.785, 20.018], [3.492, 8.039, 21.979], [3.174, 6.767, 14.359], [5.246, 1.333, 14.903], [3.491, 4.543, 21.98], [2.125, 4.539, 20.504], [1.014, 8.081, 16.787], [7.105, 5.886, 16.573], [0.682, 4.536, 22.026], [3.491, 1.039, 21.978], [8.741, 4.538, 21.976], [1.013, 6.288, 20.215], [7.49, 8.082, 14.807], [8.791, 2.786, 20.017], [5.934, 8.035, 22.024], [7.642, 1.139, 18.296], [6.263, 2.786, 20.215], [0.722, 4.18, 14.32], [4.789, 9.785, 21.605], [0.879, 1.023, 16.66], [10.255, 4.74, 17.848], [5.934, 1.036, 22.026], [9.962, 6.742, 16.043], [1.012, 2.786, 20.216], [1.012, 9.788, 20.216], [7.376, 4.536, 20.5], [10.087, 0.906, 18.139], [2.125, 1.037, 20.504], [8.888, 6.248, 17.892], [4.804, 8.161, 17.802], [7.375, 8.037, 20.5], [3.648, 9.829, 17.919], [7.809, 4.534, 18.507], [2.334, 1.059, 18.388], [3.54, 9.787, 20.02], [4.789, 6.285, 21.604], [6.261, 6.286, 20.213], [3.541, 6.289, 20.02], [4.984, 4.375, 17.414], [10.094, 8.012, 18.251], [0.683, 8.036, 22.028], [3.02, 3.062, 12.761], [2.366, 2.632, 16.36], [8.896, 2.856, 17.933], [6.98, 9.728, 16.764], [8.198, 3.918, 13.327], [0.683, 1.035, 22.028], [9.342, 6.738, 12.939], [5.934, 4.535, 22.026], [10.172, 9.617, 16.279], [2.312, 8.158, 18.381], [1.462, 9.932, 13.682], [7.582, 7.896, 18.271], [4.667, 7.377, 15.39], [4.654, 2.991, 13.921], [9.786, 9.617, 13.47], [2.157, 6.317, 16.399], [9.872, 4.85, 12.828], [3.707, 6.282, 17.886], [8.311, 0.876, 15.192], [5.772, 4.383, 14.885]]}, "run_times": ["melt and quench of 2 cells with the learned potential PET-MAD, 64 runs (154 atoms): 1,990 to 5,156 s each on 4 vCPUs (AMD EPYC, Intel Xeon).", "r²SCAN relaxation, 127 runs (154 atoms): 94 to 569 s each on 16 vCPUs (AMD EPYC, Intel Xeon).", "HSE06 single point, 4 runs (154 atoms): 332 to 412 s each on 16 vCPUs (AMD EPYC)."]}